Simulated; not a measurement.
{"series": "Capture at the levels of v_O–v_O in monoclinic HfO₂", "what_changes": "the charge", "about": "These values are gathered from the members' own records, and the series may have further members that aren't given here. A pair of members is compared in the methods that have both. The methods disagree on it if two put it in opposite orders, each by more than any stated margin, and it's otherwise too close to tell if one is within that margin. Signs are counted likewise. A percentage is null where the mean size is within the margin. Agreement between methods doesn't show that they're right.", "quantities": [{"quantity": "the level above the valence band, in eV", "methods_and_checks": ["DFT, in supercells of 120 to 224 sites, with the screened hybrid HSE06, r²SCAN with 1/ε∞ of exact exchange (DD-r²SCAN), the middle-range hybrid HISS and plain r²SCAN. Each has its own band edges and its own curves, along the line between the two charges' minima. A small v is a vacancy. HSE06's levels passed their lab check, missing 55 measured ones, mostly in Si, Ge and GaN, by 0.13 eV on average (10% of the gap), while HISS's and r²SCAN's failed it. HSE06's differences within a host missed by 0.14 eV, nearly their own mean size, its only three in oxides were about 0.4 eV too shallow, and no gate oxide or silicon nitride was checked."], "members": [{"member": "(+3/+2)", "note": "It lies on site 2 of O's 2 kinds (3 Hf at a mean 2.08 Å in the crystal) and site 2 of O's 2 kinds (3 Hf at a mean 2.08 Å in the crystal). Its own record has further notes. Its +2 is a form that was reached from a neighbouring charge, 0.15 eV (3% of the gap) under the search's, and other members may have such a form uncounted.", "HSE06": 3.32, "DD-r²SCAN": 3.73, "HISS": 3.91, "r²SCAN": 2.53}, {"member": "(+1/0)", "note": "It lies on site 1 of O's 2 kinds (4 Hf at a mean 2.20 Å in the crystal) and site 2 of O's 2 kinds (3 Hf at a mean 2.08 Å in the crystal).", "HSE06": 4.15, "DD-r²SCAN": 4.68, "HISS": 4.81, "r²SCAN": 3.4}, {"member": "(0/-1)", "note": "It lies on site 1 of O's 2 kinds (4 Hf at a mean 2.20 Å in the crystal) and site 1 of O's 2 kinds (4 Hf at a mean 2.20 Å in the crystal). Its own record has further notes.", "HSE06": 4.88, "DD-r²SCAN": 5.35, "HISS": 5.6, "r²SCAN": 4.02}, {"member": "(-1/-2)", "note": "It lies on site 1 of O's 2 kinds (4 Hf at a mean 2.20 Å in the crystal) and site 1 of O's 2 kinds (4 Hf at a mean 2.20 Å in the crystal). Its own record has further notes.", "HSE06": 5.31, "DD-r²SCAN": 5.87, "HISS": 6.07, "r²SCAN": 4.45}, {"member": "(-2/-3)", "note": "It lies on site 1 of O's 2 kinds (4 Hf at a mean 2.20 Å in the crystal) and site 1 of O's 2 kinds (4 Hf at a mean 2.20 Å in the crystal). Its own record has further notes. It's outside the gap in r²SCAN.", "HSE06": 5.64, "DD-r²SCAN": 6.12, "HISS": 6.37, "r²SCAN": 4.77}], "agreement": {"margin": 0.03, "all methods": {"on_each_member's_sign": {"agree": 5, "disagree": 0}, "on_each_pair's_order": {"agree": 10, "disagree": 0}}, "DD-r²SCAN against HSE06": {"on_each_member's_sign": {"agree": 5, "disagree": 0}, "on_each_pair's_order": {"agree": 10, "disagree": 0}, "mean_difference": 0.49, "mean_absolute_difference_as_percent_of_the_mean_size": 10.5, "mean_absolute_difference_in_changes_between_members_as_percent_of_their_mean_size": 6.2}, "HISS against HSE06": {"on_each_member's_sign": {"agree": 5, "disagree": 0}, "on_each_pair's_order": {"agree": 10, "disagree": 0}, "mean_difference": 0.692, "mean_absolute_difference_as_percent_of_the_mean_size": 14.8, "mean_absolute_difference_in_changes_between_members_as_percent_of_their_mean_size": 7.1}, "r²SCAN against HSE06": {"on_each_member's_sign": {"agree": 5, "disagree": 0}, "on_each_pair's_order": {"agree": 10, "disagree": 0}, "mean_difference": -0.826, "mean_absolute_difference_as_percent_of_the_mean_size": 17.7, "mean_absolute_difference_in_changes_between_members_as_percent_of_their_mean_size": 5.3}}}, {"quantity": "the mean of the two charges' relaxation energies, in eV", "methods_and_checks": ["DFT, in supercells of 120 to 224 sites, with the screened hybrid HSE06, r²SCAN with 1/ε∞ of exact exchange (DD-r²SCAN), the middle-range hybrid HISS and plain r²SCAN. Each has its own band edges and its own curves, along the line between the two charges' minima. A small v is a vacancy. These missed their lab check: 20 in HSE06, mostly in GaN, were too large by 0.17 eV on average (53% of their mean), as an offset and not a factor, though changes within a host were good to 28%."], "members": [{"member": "(+3/+2)", "note": "It lies on site 2 of O's 2 kinds (3 Hf at a mean 2.08 Å in the crystal) and site 2 of O's 2 kinds (3 Hf at a mean 2.08 Å in the crystal). Its own record has further notes. Its +2 is a form that was reached from a neighbouring charge, 0.15 eV (3% of the gap) under the search's, and other members may have such a form uncounted.", "HSE06": 0.95, "HISS": 1.03, "r²SCAN": 0.9}, {"member": "(+1/0)", "note": "It lies on site 1 of O's 2 kinds (4 Hf at a mean 2.20 Å in the crystal) and site 2 of O's 2 kinds (3 Hf at a mean 2.08 Å in the crystal).", "HSE06": 0.78, "DD-r²SCAN": 0.79, "HISS": 0.82, "r²SCAN": 0.72}, {"member": "(0/-1)", "note": "It lies on site 1 of O's 2 kinds (4 Hf at a mean 2.20 Å in the crystal) and site 1 of O's 2 kinds (4 Hf at a mean 2.20 Å in the crystal). Its own record has further notes.", "HSE06": 0.7, "DD-r²SCAN": 0.73, "HISS": 0.75, "r²SCAN": 0.66}, {"member": "(-1/-2)", "note": "It lies on site 1 of O's 2 kinds (4 Hf at a mean 2.20 Å in the crystal) and site 1 of O's 2 kinds (4 Hf at a mean 2.20 Å in the crystal). Its own record has further notes.", "HSE06": 0.61, "DD-r²SCAN": 0.64, "HISS": 0.66, "r²SCAN": 0.53}, {"member": "(-2/-3)", "note": "It lies on site 1 of O's 2 kinds (4 Hf at a mean 2.20 Å in the crystal) and site 1 of O's 2 kinds (4 Hf at a mean 2.20 Å in the crystal). Its own record has further notes.", "HSE06": 0.53, "DD-r²SCAN": 0.57, "HISS": 0.59, "r²SCAN": 0.44}]}, {"quantity": "the classical barrier to capturing an electron, in eV, where the level is in the gap and the curves give one under 2.5", "methods_and_checks": ["DFT, in supercells of 120 to 224 sites, with the screened hybrid HSE06, r²SCAN with 1/ε∞ of exact exchange (DD-r²SCAN), the middle-range hybrid HISS and plain r²SCAN. Each has its own band edges and its own curves, along the line between the two charges' minima. A small v is a vacancy. These missed their lab check: half of 16 in HSE06 were 0.12 to 2.3 eV where the measured activation energy is under 0.09, so a high one doesn't show that the real capture is slow."], "members": [{"member": "(+3/+2)", "note": "It lies on site 2 of O's 2 kinds (3 Hf at a mean 2.08 Å in the crystal) and site 2 of O's 2 kinds (3 Hf at a mean 2.08 Å in the crystal). Its own record has further notes. Its +2 is a form that was reached from a neighbouring charge, 0.15 eV (3% of the gap) under the search's, and other members may have such a form uncounted. HSE06's, DD-r²SCAN's, HISS's and r²SCAN's rest on an extended curve."}, {"member": "(+1/0)", "note": "It lies on site 1 of O's 2 kinds (4 Hf at a mean 2.20 Å in the crystal) and site 2 of O's 2 kinds (3 Hf at a mean 2.08 Å in the crystal).", "r²SCAN": 0.09}, {"member": "(0/-1)", "note": "It lies on site 1 of O's 2 kinds (4 Hf at a mean 2.20 Å in the crystal) and site 1 of O's 2 kinds (4 Hf at a mean 2.20 Å in the crystal). Its own record has further notes.", "HSE06": 0.01, "HISS": 0.02, "r²SCAN": 0.0}, {"member": "(-1/-2)", "note": "It lies on site 1 of O's 2 kinds (4 Hf at a mean 2.20 Å in the crystal) and site 1 of O's 2 kinds (4 Hf at a mean 2.20 Å in the crystal). Its own record has further notes.", "HSE06": 0.02, "DD-r²SCAN": 0.0, "HISS": 0.01, "r²SCAN": 0.08}, {"member": "(-2/-3)", "note": "It lies on site 1 of O's 2 kinds (4 Hf at a mean 2.20 Å in the crystal) and site 1 of O's 2 kinds (4 Hf at a mean 2.20 Å in the crystal). Its own record has further notes.", "HSE06": 0.09, "DD-r²SCAN": 0.0, "HISS": 0.06}]}, {"quantity": "the classical barrier to capturing a hole, in eV, where the level is in the gap and the curves give one under 2.5", "methods_and_checks": ["DFT, in supercells of 120 to 224 sites, with the screened hybrid HSE06, r²SCAN with 1/ε∞ of exact exchange (DD-r²SCAN), the middle-range hybrid HISS and plain r²SCAN. Each has its own band edges and its own curves, along the line between the two charges' minima. A small v is a vacancy. These missed their lab check: half of 16 in HSE06 were 0.12 to 2.3 eV where the measured activation energy is under 0.09, so a high one doesn't show that the real capture is slow."], "members": [{"member": "(+3/+2)", "note": "It lies on site 2 of O's 2 kinds (3 Hf at a mean 2.08 Å in the crystal) and site 2 of O's 2 kinds (3 Hf at a mean 2.08 Å in the crystal). Its own record has further notes. Its +2 is a form that was reached from a neighbouring charge, 0.15 eV (3% of the gap) under the search's, and other members may have such a form uncounted."}, {"member": "(+1/0)", "note": "It lies on site 1 of O's 2 kinds (4 Hf at a mean 2.20 Å in the crystal) and site 2 of O's 2 kinds (3 Hf at a mean 2.08 Å in the crystal). HSE06's is over 2.5."}, {"member": "(0/-1)", "note": "It lies on site 1 of O's 2 kinds (4 Hf at a mean 2.20 Å in the crystal) and site 1 of O's 2 kinds (4 Hf at a mean 2.20 Å in the crystal). Its own record has further notes. HSE06's is over 2.5."}, {"member": "(-1/-2)", "note": "It lies on site 1 of O's 2 kinds (4 Hf at a mean 2.20 Å in the crystal) and site 1 of O's 2 kinds (4 Hf at a mean 2.20 Å in the crystal). Its own record has further notes. HSE06's is over 2.5."}, {"member": "(-2/-3)", "note": "It lies on site 1 of O's 2 kinds (4 Hf at a mean 2.20 Å in the crystal) and site 1 of O's 2 kinds (4 Hf at a mean 2.20 Å in the crystal). Its own record has further notes. HSE06's is over 2.5."}]}]}